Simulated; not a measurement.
{"formula": "ZrCoPtIn", "space_group": "F-43m", "property": "altermagnetism and spin splitting", "method": {"name": "r²SCAN", "program": "dft", "known_error": "Its classing of a given order agreed with a second analysis for all 137 antiferromagnets in our tests, so it is as sure as the calculated order and structure."}, "notes": ["These values belong to the calculated collinear order, which may well not be the real one, and another order would have others.", "The values leave out spin–orbit coupling.", "The remaining notes are on the crystal's structure and ground state.", "r²SCAN puts the magnetic metals Cr, Fe and Co too low in energy beside many of their compounds, so one that has been made can seem unstable, most of all where that element is among its competing phases.", "r²SCAN can give a metal moments that are too large, or that the real one lacks, and can choose the wrong order."], "caution": "The crystal's structure or ground state is in some doubt; see the notes after the results.", "structure": {"cell": {"a": 6.487}, "sites": [["Zr", "4a", 0, 0, 0], ["Co", "4c", 0.25, 0.25, 0.25], ["Pt", "4d", 0.75, 0.75, 0.75], ["In", "4b", 0.5, 0.5, 0.5]], "relaxed_in": "r²SCAN", "starting_structure": "a calculated one from the Open Quantum Materials Database"}, "values": {"is_altermagnet": false, "largest_spin_moment_within_a_sphere_μB": 1.8}, "ground_state": {"method": "r²SCAN", "program": "dft", "energy_above_hull_meV_per_atom": 37, "magnetic_order": "antiferromagnetic", "kind_of_order_is_decided_in_this_method": false}, "notes_on_the_results": {"notes": ["In the calculated order, spins are opposed in 2/3 of the Co–Co pairs at 4.59 Å and in none at 6.49 Å. The real crystal's pattern can be another.", "It isn't an altermagnet, since a translation takes one spin's atoms to the other's, which makes the two spins' bands the same at every k-point. None of the orders that were searched is one.", "The remaining notes are on the crystal's structure and ground state.", "The magnetic order is undecided, since the lowest states are too close to rank with confidence."]}}